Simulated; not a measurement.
{"material": "amorphous SiO₂/largely crystalline HfO₂ with an oxide layer of 50% Gd and 50% Sm, at 3.6×10¹⁴ cations/cm²", "family": "thinner and thicker dipole layers between amorphous silica and largely crystalline hafnia", "design": {"dopant": "Sm", "codopant": "Gd", "share": 50, "cations": 4}, "added_cations_1e14_per_cm2": {"Gd": 1.81, "Sm": 1.81}, "method": "Learned potentials made this structure. NEP89 quenched the two films, and PET-MAD relaxed them, and then, with every mass set to 25 u, melted the middle of the stack at 5000 K, held it at 3200 K for 4.5 ps, cooled it to 1400 K in 9 ps and then to 100 K, and relaxed it. r²SCAN in VASP at 420 eV (PAW, Γ point, dipole correction) then relaxed it for up to 12 steps, towards 0.12 eV/Å. Atoms tagged 0 stayed where the potentials put them, and those tagged 2 moved as one body. A threshold shift is the vacuum step of a blank, which is the same stack with a layer of HfO₂, less this stack's. The learned potential is poor for open 4f shells, so it melted Y in place of Gd, and only the DFT relaxation tells the two apart. There Gd is trivalent, with its 4f electrons held in the core, so their levels are left out of the gap. The learned potential is poor for open 4f shells, so it melted Y in place of Sm, and only the DFT relaxation tells the two apart. There Sm is trivalent, with its 4f electrons held in the core, so their levels are left out of the gap. Our DFT code has no PAW file of Eu, Gd or Yb with 4f in the core, so VASP calculated these cells. The undoped ones are our DFT code's. The blank's layer has as many cations as this one. What HSE06 adds to the blank is taken from a blank with eight. No cell was tested for whether bonds still join the silica to the hafnia.", "check_against_measurements": "At this dose the method failed its check. With La, Al and Y, mean shifts from the blank were 0.165 V off, where predicting no shift gives 0.166, though the three came out in the measured order. From the stack with no layer, which wasn't the check's zero, they were 0.05 V off. The measured values were interpolated or scaled from other doses, and the other elements and quantities are unchecked at this one. Measured with Gd alone, in other stacks: about −0.35 V from a cap of unknown dose, though +0.11 V without the gate's silicon overlayer (Caraveo-Frescas et al., Applied Physics Letters, 2012). No measured shift was compared for Sm.", "limits": "There is no silicon channel, gate metal or fixed charge, and the layer was put at the interface by hand. The potentials have no explicit long-range electrostatics. PET-MAD's energies favour large dipoles more than r²SCAN's do, so it probably exaggerates differences between layers. The slab's free faces can set its gap. The melt's height is fixed by an assumed volume for each oxide, which the added thickness mostly repeats.", "note": "This is one small glass. Its step scatters from glass to glass by 0.6 to 1.2 V, depending on the layer, so only the mean of many is a prediction. A state's shares are of its weight inside VASP's PAW spheres, and another division would give other shares.", "caution": "Some of these results are doubtful; see the notes after them.", "zero_of_the_shifts": "The blank only adds HfO₂ to HfO₂, which should shift nothing, yet its vacuum step lies 0.21 ± 0.05 V from that of the stack with no layer, for an unknown cause. So the zero of these shifts is unsure by about that much, and those from the blank were mostly more negative than the measured ones.", "threshold_shift_of_all_cells_V": {"mean": -0.301, "standard_error": 0.076, "cells": 128, "mean_from_the_stack_with_no_layer": -0.088}, "r2SCAN": {"vacuum_step_hafnia_less_silica_eV": -1.393, "slab_gap_eV": 3.962, "highest_filled_state_shares": {"O": 0.94, "Si": 0.0, "Hf": 0.01, "Sm": 0.0, "Gd": 0.04}, "lowest_empty_state_shares": {"O": 0.15, "Si": 0.0, "Hf": 0.84, "Sm": 0.0, "Gd": 0.0}, "threshold_shift_V": 0.708, "largest_force_left_eV_per_angstrom": 0.665, "dopants": {"Gd": {"effective_coordination_number": 4.76, "oxygen_bond_angstrom": 2.319, "share_of_its_oxygens_on_Si": 0.42, "share_of_its_oxygens_on_Hf": 0.67}, "Sm": {"effective_coordination_number": 5.44, "oxygen_bond_angstrom": 2.328, "share_of_its_oxygens_on_Si": 0.36, "share_of_its_oxygens_on_Hf": 0.64}}, "Si_O_Si_bridges": 44, "oxygens_on_one_Si": 8, "O_O_bonds": 0}, "structure_from_the_learned_potentials": {"cell_angstrom": [10.5, 10.5, 28.0], "elements": "O O O Si O Si Si Si O O O O O O Si O Si Si O O O O O O Si O Si O O Si Si Si O Si O O O Si Si O O O O O O O O Si O O O Si O Si O O O O O O Si O Si O Si O Si O Si O Si O O O O O O O Hf O O O O O O Hf Hf Hf O Hf O Hf O O Hf O O O O O O O O O O Hf O O Hf O O O O Hf O Hf Hf O O O O Hf O Hf O O Hf O O O Hf Hf O O Hf Hf Hf Hf O Hf Hf O O Hf O Sm O Gd O Gd O Sm O O", "tags": "1010001111111110011110001100010101011111001110111010111000000010011100001121121121221222111112221212112112221122111122222121122111112122222122211111111111", "positions_angstrom": [[5.92, 7.481, 11.435], [4.009, 0.845, 5.821], [9.093, 0.621, 11.498], [4.506, 9.771, 5.936], [3.148, 3.468, 6.289], [2.521, 4.906, 6.885], [3.032, 5.015, 9.792], [8.992, 2.973, 9.298], [4.74, 9.423, 12.773], [1.892, 3.688, 12.369], [9.04, 2.888, 12.977], [9.448, 8.528, 12.439], [1.813, 5.629, 10.614], [1.07, 9.34, 17.102], [5.137, 9.128, 14.4], [4.399, 2.02, 8.182], [7.486, 9.611, 6.128], [3.896, 2.34, 9.756], [2.914, 1.571, 13.569], [2.712, 3.435, 9.754], [7.161, 9.663, 12.046], [7.993, 0.663, 5.986], [10.472, 0.589, 6.371], [8.596, 8.468, 5.714], [5.749, 9.094, 11.532], [6.728, 5.279, 10.108], [9.773, 7.464, 6.269], [3.448, 8.718, 5.225], [9.188, 4.302, 8.399], [2.275, 2.085, 12.175], [3.411, 1.947, 6.884], [6.515, 3.799, 10.765], [0.634, 7.739, 5.38], [9.833, 2.005, 11.859], [2.069, 1.305, 7.542], [1.542, 8.728, 12.865], [0.423, 6.319, 12.504], [8.634, 9.599, 11.454], [1.767, 5.349, 12.234], [7.609, 2.875, 10.074], [2.666, 6.396, 6.177], [0.243, 10.16, 8.766], [8.754, 8.978, 9.948], [5.149, 3.038, 10.451], [2.812, 5.892, 13.283], [9.349, 5.873, 6.196], [5.579, 9.684, 9.99], [0.469, 7.896, 12.04], [0.579, 8.075, 10.408], [8.902, 1.745, 8.265], [3.185, 1.425, 10.944], [9.834, 4.478, 6.91], [4.293, 5.703, 10.505], [7.872, 4.003, 13.444], [10.094, 2.841, 10.473], [1.863, 9.152, 7.065], [10.144, 7.732, 7.846], [6.03, 9.548, 5.355], [9.42, 3.087, 6.105], [0.948, 4.583, 7.059], [9.185, 1.55, 6.665], [3.348, 5.159, 8.242], [5.662, 6.485, 10.197], [7.209, 9.273, 7.691], [2.166, 7.961, 5.951], [7.118, 3.743, 14.866], [10.186, 8.687, 9.197], [6.678, 3.85, 12.346], [1.078, 0.036, 7.427], [4.611, 9.432, 7.534], [5.838, 8.989, 8.489], [5.655, 7.423, 8.877], [0.814, 0.808, 15.359], [10.476, 7.659, 15.296], [1.878, 4.278, 22.722], [5.995, 2.488, 17.057], [8.5, 7.795, 18.762], [4.317, 0.769, 22.772], [10.427, 0.552, 17.134], [8.812, 6.174, 16.819], [1.913, 2.531, 20.766], [4.891, 0.125, 15.113], [1.877, 0.778, 22.719], [7.13, 7.772, 22.723], [1.045, 0.69, 19.003], [5.755, 4.272, 21.249], [0.506, 4.274, 21.247], [8.423, 6.021, 22.347], [0.894, 6.166, 17.308], [7.225, 2.568, 18.694], [6.197, 9.438, 17.151], [2.363, 5.929, 18.678], [8.471, 4.065, 18.135], [4.32, 4.271, 22.773], [5.754, 0.77, 21.25], [9.567, 0.774, 22.775], [6.53, 8.361, 14.552], [1.915, 9.522, 20.765], [3.75, 9.661, 17.643], [9.57, 4.273, 22.773], [6.174, 4.326, 19.17], [0.743, 7.834, 19.151], [9.886, 2.526, 20.957], [3.914, 3.985, 15.36], [0.74, 4.508, 15.36], [8.421, 9.52, 22.348], [9.891, 9.526, 20.959], [4.638, 2.52, 20.959], [7.562, 9.634, 18.541], [0.525, 2.616, 17.216], [7.165, 6.023, 20.764], [9.889, 6.023, 20.954], [3.387, 7.665, 19.075], [5.632, 4.217, 16.08], [5.999, 7.622, 19.076], [10.206, 4.565, 17.112], [8.42, 2.523, 22.35], [4.639, 9.52, 20.957], [7.166, 9.517, 20.766], [7.129, 4.275, 22.72], [1.879, 7.771, 22.716], [4.938, 0.675, 17.042], [1.916, 6.019, 20.761], [10.059, 7.805, 17.336], [8.415, 5.496, 13.497], [4.64, 6.02, 20.957], [0.503, 0.776, 21.249], [5.999, 0.772, 19.052], [3.164, 1.752, 17.21], [3.281, 4.185, 18.622], [2.156, 9.299, 18.768], [2.028, 2.669, 18.656], [9.571, 7.771, 22.769], [8.597, 1.041, 18.364], [0.506, 7.772, 21.245], [5.758, 7.77, 21.25], [3.17, 6.02, 22.345], [3.169, 2.522, 22.348], [4.319, 7.77, 22.773], [7.359, 6.006, 18.521], [3.171, 9.519, 22.347], [7.163, 2.521, 20.767], [7.126, 0.771, 22.72], [4.749, 7.801, 17.466], [3.368, 6.439, 16.911], [2.295, 10.05, 14.317], [0.789, 1.426, 12.267], [1.984, 6.501, 15.151], [0.724, 4.333, 19.066], [8.495, 7.348, 14.406], [3.821, 8.366, 15.07], [2.083, 2.8, 15.281], [6.049, 6.056, 16.949], [9.008, 9.556, 16.966]]}, "structure_after_r2SCAN": {"cell_angstrom": [10.5, 10.5, 28.0], "elements": "O O O Si O Si Si Si O O O O O O Si O Si Si O O O O O O Si O Si O O Si Si Si O Si O O O Si Si O O O O O O O O Si O O O Si O Si O O O O O O Si O Si O Si O Si O Si O Si O O O O O O O Hf O O O O O O Hf Hf Hf O Hf O Hf O O Hf O O O O O O O O O O Hf O O Hf O O O O Hf O Hf Hf O O O O Hf O Hf O O Hf O O O Hf Hf O O Hf Hf Hf Hf O Hf Hf O O Hf O Sm O Gd O Gd O Sm O O", "tags": "1010001111111110011110001100010101011111001110111010111000000010011100001121121121221222111112221212112112221122111122222121122111112122222122211111111111", "positions_angstrom": [[5.962, 7.418, 11.412], [4.009, 0.845, 5.821], [9.092, 0.646, 11.589], [4.506, 9.771, 5.936], [3.148, 3.468, 6.289], [2.521, 4.906, 6.885], [3.034, 4.992, 9.781], [9.004, 2.969, 9.304], [5.067, 9.482, 12.76], [2.064, 3.588, 12.423], [9.147, 2.989, 12.976], [9.833, 8.597, 12.502], [1.772, 5.491, 10.603], [2.37, 9.768, 16.898], [5.55, 9.318, 14.339], [4.399, 2.02, 8.182], [7.486, 9.611, 6.128], [3.957, 2.299, 9.75], [3.211, 1.407, 13.308], [2.795, 3.409, 9.768], [7.415, 9.391, 12.145], [7.993, 0.663, 5.986], [10.472, 0.589, 6.371], [8.596, 8.468, 5.714], [5.982, 9.034, 11.505], [6.682, 5.217, 10.032], [9.773, 7.464, 6.269], [3.448, 8.718, 5.225], [9.188, 4.302, 8.399], [2.362, 1.952, 12.058], [3.411, 1.947, 6.884], [6.543, 3.782, 10.795], [0.634, 7.739, 5.38], [9.881, 2.021, 11.882], [2.069, 1.305, 7.542], [1.993, 8.712, 12.413], [0.705, 6.334, 12.604], [8.869, 9.56, 11.544], [1.932, 5.274, 12.232], [7.631, 2.859, 10.095], [2.666, 6.396, 6.177], [0.243, 10.16, 8.766], [8.876, 8.952, 10.03], [5.183, 2.944, 10.573], [3.251, 5.778, 12.962], [9.349, 5.873, 6.196], [5.762, 9.681, 10.004], [0.76, 7.849, 11.938], [0.662, 7.913, 10.294], [8.902, 1.745, 8.265], [3.152, 1.289, 10.75], [9.834, 4.478, 6.91], [4.275, 5.717, 10.465], [8.052, 4.2, 13.416], [10.112, 2.837, 10.477], [1.863, 9.152, 7.065], [10.144, 7.732, 7.846], [6.03, 9.548, 5.355], [9.42, 3.087, 6.105], [0.948, 4.583, 7.059], [9.185, 1.55, 6.665], [3.348, 5.159, 8.242], [5.659, 6.454, 10.166], [7.209, 9.273, 7.691], [2.166, 7.961, 5.951], [7.421, 4.091, 14.896], [10.248, 8.657, 9.195], [6.822, 4.001, 12.357], [1.078, 0.036, 7.427], [4.611, 9.432, 7.534], [5.838, 8.989, 8.489], [5.655, 7.423, 8.877], [1.312, 1.201, 15.27], [11.618, 8.061, 15.133], [3.394, 4.592, 22.487], [7.051, 2.853, 17.02], [9.925, 8.035, 18.584], [5.833, 1.082, 22.537], [11.596, 0.928, 17.148], [10.234, 6.444, 16.681], [3.43, 2.845, 20.53], [5.856, 0.322, 14.923], [3.393, 1.091, 22.484], [8.646, 8.086, 22.488], [2.479, 1.024, 18.875], [7.271, 4.586, 21.014], [2.023, 4.588, 21.012], [9.939, 6.335, 22.112], [2.4, 6.466, 17.049], [8.466, 2.885, 18.446], [7.63, 9.829, 16.862], [3.837, 6.217, 18.443], [9.846, 4.351, 18.002], [5.836, 4.584, 22.538], [7.271, 1.084, 21.015], [11.084, 1.087, 22.54], [6.732, 8.286, 14.844], [3.432, 9.836, 20.53], [5.22, 9.955, 17.518], [11.087, 4.586, 22.537], [7.518, 4.698, 18.918], [2.212, 8.123, 18.914], [11.402, 2.839, 20.722], [4.633, 4.432, 15.259], [1.663, 4.736, 15.191], [9.937, 9.834, 22.113], [11.407, 9.84, 20.724], [6.154, 2.834, 20.724], [8.875, 9.892, 18.376], [1.906, 2.934, 17.137], [8.681, 6.337, 20.528], [11.405, 6.337, 20.718], [4.776, 7.943, 18.691], [6.198, 4.702, 16.368], [7.457, 8.057, 18.834], [11.584, 4.859, 17.033], [9.936, 2.836, 22.114], [6.156, 9.833, 20.722], [8.682, 9.831, 20.531], [8.646, 4.588, 22.484], [3.395, 8.085, 22.481], [6.241, 0.977, 16.741], [3.432, 6.333, 20.525], [11.456, 8.134, 17.136], [8.706, 5.673, 13.413], [6.156, 6.334, 20.721], [2.02, 1.09, 21.014], [7.415, 1.042, 18.888], [4.448, 1.97, 17.023], [4.794, 4.431, 18.303], [3.553, 9.628, 18.504], [3.452, 2.925, 18.427], [11.087, 8.084, 22.534], [9.872, 1.411, 18.17], [2.023, 8.086, 21.009], [7.274, 8.084, 21.014], [4.687, 6.334, 22.11], [4.686, 2.836, 22.113], [5.836, 8.084, 22.538], [8.832, 6.289, 18.312], [4.687, 9.833, 22.112], [8.679, 2.835, 20.531], [8.643, 1.085, 22.484], [6.275, 8.153, 17.188], [5.11, 6.484, 16.705], [2.277, 9.856, 14.243], [0.843, 1.406, 12.243], [3.361, 6.485, 14.951], [2.277, 4.684, 18.879], [8.942, 7.244, 14.725], [4.169, 8.693, 14.98], [2.994, 2.93, 14.943], [7.624, 6.478, 16.696], [10.334, 9.824, 16.946]]}, "notes_on_the_results": {"known_limit": "Where our DFT code holds a lanthanide's 4f shell in the core, it uses pslibrary's PAW files with an added f projector. That projector was set by agreement with VASP, so a repeat in VASP isn't wholly independent. "}, "run_times": ["melt and quench of 2 cells with the learned potential PET-MAD, 64 runs (154 atoms): 2,703 to 4,880 s each on 4 vCPUs (AMD EPYC).", "r²SCAN relaxation in VASP, 128 runs (154 atoms): 825 to 3,685 s each on 16 vCPUs (AMD EPYC, Intel Xeon).", "HSE06 single point in VASP, 4 runs (154 atoms): 1,452 to 1,565 s each on 16 vCPUs (AMD EPYC)."]}